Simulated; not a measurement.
{"formula": "Cu2GaAlS4", "space_group": "I-4", "property": "quasiparticle band gap", "method": {"name": "G₀W₀ from r²SCAN with the DFT code's correction for the incomplete basis, without phonons or spin–orbit coupling, but for the values that name the coupling", "program": "The DFT code, with the basis correction from", "known_error": "In our tests on 40 compounds of Cu, G₀W₀ from r²SCAN with the basis correction and the self-energy's diagonal alone missed 26 measured band gaps by 0.3 eV on average (by 14% in the median) and by 0.8 at worst, and was too wide in 6 and too narrow in 20. It lay from 0.19 eV below to 0.78 eV above the 14 measured optical gaps, which excitons can lower, and differed from them by 7% in the median. Spin–orbit coupling was included in those tests."}, "notes": ["For the gap with spin–orbit coupling, each band edge is moved as the coupling moves it in r²SCAN.", "Excitons absorb light below this gap: by some tens of meV in a covalent semiconductor, by up to several tenths of an eV in an oxide, and by 1 to 4 eV where molecular ions or separate groups, such as NO₂⁻ or VO₄³⁻, hold them."], "values": {"band_gap_eV": 2.69, "gap_type": "direct", "valence_top_at": "Γ", "conduction_bottom_at": "Γ", "least_direct_gap_eV": 2.69, "numerical_error_eV": 0.25, "quasiparticle_weight_at_valence_top": 0.72, "quasiparticle_weight_at_conduction_bottom": 0.79, "gap_between_the_same_states_in_r²SCAN_eV": 1.71, "gap_between_the_same_states_with_bare_exchange_eV": 11.5, "band_gap_with_spin_orbit_eV": 2.69, "least_direct_gap_with_spin_orbit_eV": 2.69}, "structure": {"cell": {"a": 5.308, "c": 10.49}, "sites": [["Cu", "2a", 0, 0, 0], ["Cu", "2c", 0, 0.5, 0.25], ["Ga", "2b", 0, 0, 0.5], ["Al", "2d", 0, 0.5, 0.75], ["S", "8g", 0.2466, 0.2521, 0.626]], "relaxed_in": "r²SCAN", "starting_structure": "a calculated one from the Materials Project"}, "ground_state": {"method": "r²SCAN", "program": "dft", "energy_above_hull_meV_per_atom": 1, "band_gap_eV": 1.71, "magnetic_order": "none"}, "notes_on_the_results": {"notes": ["On 32 k-points, with the screening and the empty bands cut off at 100 eV, G₀W₀'s gap is an unconverged 2.20 eV between the final edge states. Extrapolating the mesh, from 16 and 32 points, changes that by +0.05 eV. The DFT code's own correction for the incomplete basis, taken from two further runs on that finer mesh, one without it and one with it and with the program's own choice of bands and screening cutoff, changes it by +0.45 eV. The numerical error is about ±0.25 eV, mostly from the basis. The basis's share of that error isn't measured for this crystal, but is taken as 40% of the correction, and at least 0.25 eV.", "The compact d levels of Cu converge very slowly with the basis in GW, so where they form a band edge, the gap rests on the DFT code's correction for that basis, and may be off by a few tenths of an eV.", "Spin–orbit coupling changes r²SCAN's gap by under 0.02 eV.", "As is usual, this G₀W₀ takes only the self-energy's diagonal, and linearises the quasiparticle equation. The weights Z are from the runs without the basis correction.", "The DFT code gives the quasiparticle levels and their correction for the basis, and our own scripts extrapolate them in k-points and interpolate them onto a denser mesh of k-points."]}, "run_times": {"this_property": ["G₀W₀@r²SCAN quasiparticle energies with their ground state, 2 runs (8 atoms, 375 bands, 100 eV screening cutoff): 15 s (16 k-points) and 28 s (32 k-points) on 4 vCPUs (AMD EPYC).", "r²SCAN single point with band energies (8 atoms, 75 k-points, bands at 4 k-points): 7 s on 4 vCPUs (AMD EPYC).", "G₀W₀@r²SCAN quasiparticle energies without the basis correction, with their ground state (8 atoms, 32 k-points, 375 bands, 100 eV screening cutoff): 15 s on 4 vCPUs (Intel Xeon).", "G₀W₀@r²SCAN quasiparticle energies with the basis correction, with their ground state (8 atoms, 32 k-points, 240 bands, 101 eV screening cutoff): 16 s on 4 vCPUs (Intel Xeon).", "r²SCAN+SOC single point with band energies (8 atoms, 75 k-points, with a search for the band edges over many further k-points): 12 s on 16 vCPUs (AMD EPYC).", "Together these used 8.6 vCPU-minutes."]}}